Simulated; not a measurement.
{"formula": "V6Cr5Ge", "space_group": "Immm", "property": "orbital make-up of the electronic states", "method": {"name": "r²SCAN, with Löwdin's projections of the states", "program": "our DFT code", "known_error": "In our tests on 61 crystals, our DFT code and VASP agreed within 0.05 eV on a centre and 1 point on a share nine times in ten, but another choice of orbitals often changes a share by 10 to 60% of itself, and typically moves a centre by 0.1 eV, or by 0.3 for an early metal's d and 0.7 for a metal's p."}, "notes": ["Our DFT code projects the states on free atoms' orbitals, made orthogonal by Löwdin's method, and our own script averages over energy, so counts and shares are approximate.", "A shell's centre is the mean energy of the middle 80% of its filled states, over all its element's atoms, and its marks are the means around their 10% and 90% points. Its count includes its share of the bonds, so a formally empty shell has one too.", "Energies are from the Fermi level, and states are counted down to −17 eV. A shell may have gaps between its marks, so its centre is a mean and needn't be a level. Weight in a distant band can pull a mark far out, and the centre too.", "Densities of states are of both spins, and are converged to about 5%, except beside narrow peaks and in dips. Those at the Fermi level are averaged over about 0.1 eV, so beside a steep edge they take in its tail.", "The rest of the states lies in shells that aren't named, such as most elements' outer s, or in no orbital, as between the atoms. Most metals' empty p shells aren't projected on, so their neighbours' counts and shares take in part of that weight.", "The remaining notes are on the crystal's structure and ground state.", "r²SCAN puts the magnetic metals Cr, Fe and Co too low in energy beside many of their compounds, so one that has been made can seem unstable, most of all where that element is among its competing phases.", "r²SCAN can give a metal moments that are too large, or that the real one lacks, and can choose the wrong order."], "values": {"filled_shells": {"V 3d": {"electrons_per_atom": 3.9, "centre_eV": -1.66, "lower_mark_eV": -3.4, "upper_mark_eV": -0.4}, "Cr 3d": {"electrons_per_atom": 5.2, "centre_eV": -1.66, "lower_mark_eV": -3.2, "upper_mark_eV": -0.5}, "Ge 4s": {"electrons_per_atom": 1.3, "centre_eV": -9.71, "lower_mark_eV": -10.3, "upper_mark_eV": -5.2}, "Ge 4p": {"electrons_per_atom": 3.3, "centre_eV": -3.82, "lower_mark_eV": -5.5, "upper_mark_eV": -1.2}}, "states_at_the_fermi_level_per_eV_per_atom": 0.75, "mean_states_per_eV_per_atom_in_ranges_from_the_fermi_level": {"−1.5 to 0 eV": 1.47, "−0.3 to 0 eV": 1.02, "0 to 0.3 eV": 0.56, "0 to 1.5 eV": 0.55}, "shares_at_the_fermi_level_percent": {"V 3d": 55, "Cr 3d": 25, "Ge 4p": 3, "the rest": 17}, "states_at_the_fermi_level_per_eV_per_atom_of_its_element": {"V 3d": 0.82, "Cr 3d": 0.46, "Ge 4s": 0.027, "Ge 4p": 0.25}}, "structure": {"cell": {"a": 4.16, "b": 5.934, "c": 12.502}, "sites": [["V", "4g", 0, 0.236, 0], ["V", "8l", 0, 0.2549, 0.3302], ["Cr", "2b", 0, 0.5, 0.5], ["Cr", "4i", 0, 0, 0.1685], ["Cr", "4j", 0.5, 0, 0.339], ["Ge", "2c", 0.5, 0.5, 0]], "relaxed_in": "r²SCAN", "starting_structure": "a calculated one from the Alexandria database"}, "ground_state": {"method": "r²SCAN", "program": "our DFT code", "energy_above_hull_meV_per_atom": 71, "magnetic_order": "ferrimagnetic"}, "notes_on_the_results": {"notes": ["Within 1.5 eV of the Fermi level the density of states, per eV and atom and averaged over about 0.1 eV, is highest (1.86) at −0.90 eV. It stays above half of that from −2.98 to −0.12 eV, which reaches beyond those 1.5 eV. Within 1.5 eV of the Fermi level it is lowest (0.37) at +1.15 eV."]}, "run_times": {"this_property": ["Our DFT code, r²SCAN single point with density of states (12 atoms, 9×9×9 k-mesh, 17×17×17 k-mesh for the density of states, spin-polarised): 2.5 min on 16 vCPUs (AMD EPYC)."]}}